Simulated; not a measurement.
{"formula": "V2O3", "space_group": "Iba2", "property": "band gap", "method": {"name": "HSE06, without phonons or spin–orbit coupling", "program": "dft", "known_error": "In our tests on seven magnetic oxides of Ti or V, HSE06's gap was 0.9 to 2.2 eV wider than the measured one."}, "notes": ["HSE06 can hold up moments and open a false gap in a compound that is really a metal, as many with one d electron or a mixed valence are.", "Coordinates of k are in the reciprocal axes of the conventional cell.", "The remaining notes are on the crystal's structure and ground state.", "The crystal's structure is within 0.1 Å of space group Ibca.", "r²SCAN+U can choose the wrong magnetic order, or give one to a crystal that really has none.", "With a U, an order of the d orbitals can distort a crystal far more than it really does."], "caution": "The crystal's structure or ground state is in some doubt; see the notes after the results.", "values": {"band_gap_eV": 2.33, "gap_type": "indirect", "valence_top_at": "zone-boundary point k = (0, 0.5, 0.5)", "conduction_bottom_at": "zone-boundary point k = (0, 1, 0)", "least_direct_gap_eV": 2.37, "least_direct_gap_at": "zone-boundary point k = (0, 1, 0)", "sizes_of_the_largest_moments_within_atomic_spheres_μB": {"V": 1.54}}, "measured": ["Measured on V2O3 (C2/c): band gap 0.6 eV (at an unstated temperature).", "Measured on V2O3 (monoclinic, antiferromagnetic insulator, C2/c): band gap 0.75 eV (single crystal, optical conductivity).", "Measured on V2O3 (monoclinic, C2/c): optical gap 0.66 eV (low-temperature insulating phase).", "Measured on V2O3 (monoclinic, C2/c): ordered moment 1.2 μB (for V, neutron diffraction).", "Measured on V2O3 (monoclinic, C2/c): ordered moment 1.2 μB (for V, low-temperature insulating phase)."], "structure": {"cell": {"a": 9.404, "b": 9.488, "c": 9.328}, "sites": [["V", "4a", 0, 0, 0], ["V", "4b", 0, 0.5, 0.0611], ["V", "8c", 0.0017, 0.2492, 0.2802], ["V", "8c", 0.2168, 0.2499, 0.0297], ["V", "8c", 0.2489, 0.4688, 0.7807], ["O", "8c", 0.0931, 0.3915, 0.9057], ["O", "8c", 0.0944, 0.1076, 0.154], ["O", "8c", 0.1318, 0.3501, 0.6345], ["O", "8c", 0.1328, 0.1482, 0.4271], ["O", "8c", 0.1401, 0.1211, 0.8761], ["O", "8c", 0.1408, 0.3791, 0.1835]], "relaxed_in": "r²SCAN+U (U = 1 eV on V)", "starting_structure": "a calculated one from the Materials Project"}, "ground_state": {"method": "r²SCAN+U", "program": "dft", "energy_above_hull_meV_per_atom": 0, "band_gap_eV": 0.92, "magnetic_order": "antiferromagnetic", "kind_of_order_is_decided_in_this_method": false}, "notes_on_the_results": {"notes": ["The remaining notes are on the crystal's structure and ground state.", "The crystal's relaxation began in space group Ia-3 with 40 atoms in the primitive cell, and didn't keep that symmetry.", "The magnetic order is undecided, since the lowest states are too close to rank with confidence."]}, "run_times": {"this_property": ["HSE06 single point with band energies (40 atoms, 3×3×3 k-mesh, bands at 3 k-points, spin-polarised): 2.7 min on 32 vCPUs (AMD EPYC)."]}}